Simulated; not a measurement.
{"material": "amorphous SiO₂/largely crystalline HfO₂ with an oxide layer of Hg, at 3.6×10¹⁴ cations/cm²", "family": "thinner and thicker dipole layers between amorphous silica and largely crystalline hafnia", "design": {"dopant": "Hg", "codopant": null, "share": 50, "cations": 4}, "added_cations_1e14_per_cm2": {"Hg": 3.63}, "method": "Learned potentials made this structure. NEP89 quenched the two films, and PET-MAD relaxed them, and then, with every mass set to 25 u, melted the middle of the stack at 5000 K, held it at 3200 K for 4.5 ps, cooled it to 1400 K in 9 ps and then to 100 K, and relaxed it. r²SCAN at 500 eV (PAW, Γ point, dipole correction) then relaxed it for up to 12 steps, towards 0.12 eV/Å. Atoms tagged 0 stayed where the potentials put them, and those tagged 2 moved as one body. The undoped stacks' and crystalline oxides' values were calculated beforehand in the DFT code, with the same PAW files. A threshold shift is the vacuum step of a blank, which is the same stack with a layer of HfO₂, less this stack's. The blank's layer has as many cations as this one. What HSE06 adds to the blank is taken from a blank with eight. No cell was tested for whether bonds still join the silica to the hafnia.", "check_against_measurements": "At this dose the method failed its check. With La, Al and Y, mean shifts from the blank were 0.165 V off, where predicting no shift gives 0.166, though the three came out in the measured order. From the stack with no layer, which wasn't the check's zero, they were 0.05 V off. The measured values were interpolated or scaled from other doses, and the other elements and quantities are unchecked at this one. No measured shift was compared for Hg.", "limits": "There is no silicon channel, gate metal or fixed charge, and the layer was put at the interface by hand. The potentials have no explicit long-range electrostatics. PET-MAD's energies favour large dipoles more than r²SCAN's do, so it probably exaggerates differences between layers. The slab's free faces can set its gap. The melt's height is fixed by an assumed volume for each oxide, which the added thickness mostly repeats.", "note": "This is one small glass. Its step scatters from glass to glass by 0.6 to 1.2 V, depending on the layer, so only the mean of many is a prediction. A state's shares are as the DFT code divides it among the atoms, and another division would give other shares.", "zero_of_the_shifts": "The blank only adds HfO₂ to HfO₂, which should shift nothing, yet its vacuum step lies 0.21 ± 0.05 V from that of the stack with no layer, for an unknown cause. So the zero of these shifts is unsure by about that much, and those from the blank were mostly more negative than the measured ones.", "threshold_shift_of_all_cells_V": {"mean": -0.625, "standard_error": 0.087, "cells": 96, "mean_from_the_stack_with_no_layer": -0.365}, "r2SCAN": {"vacuum_step_hafnia_less_silica_eV": -1.406, "slab_gap_eV": 1.532, "highest_filled_state_shares": {"O": 0.95, "Si": 0.0, "Hf": 0.05, "Hg": 0.0}, "lowest_empty_state_shares": {"O": 0.48, "Si": 0.01, "Hf": 0.04, "Hg": 0.47}, "threshold_shift_V": 0.183, "largest_force_left_eV_per_angstrom": 0.946, "dopants": {"Hg": {"effective_coordination_number": 2.47, "oxygen_bond_angstrom": 2.117, "share_of_its_oxygens_on_Si": 0.33, "share_of_its_oxygens_on_Hf": 0.89}}, "Si_O_Si_bridges": 40, "oxygens_on_one_Si": 16, "O_O_bonds": 0}, "structure_from_the_learned_potentials": {"cell_angstrom": [10.5, 10.5, 28.0], "elements": "O O Si O Si O Si O O O O Si O Si O O Si O O O O O O Si O O O O Si O O O Si Si Si O O Si O O Si O Si O O Si Si O O Si O Si Si O Si Si O O O O O O O O O O O Si O O Si Si Hf O O Hf O Hf Hf O O O O O O Hf O Hf O O O O O Hf Hf O Hf Hf O O Hf Hf O O Hf Hf Hf O O Hf O Hf O O O O O O Hf Hf O O O Hf O Hf O O O O O O O O O O O O Hf O O O Hf Hf Hg O O Hg Hg O O Hg", "tags": "11100011000100101010111111001111011110100100110001010000101110011011010122222211221222221121222212211121121121211122221212121121112111112112112111111111", "positions_angstrom": [[8.566, 4.384, 10.416], [2.538, 5.701, 9.89], [8.951, 4.93, 11.896], [10.055, 2.446, 9.111], [4.059, 4.326, 6.161], [10.076, 6.903, 7.953], [4.41, 8.799, 10.874], [8.532, 1.929, 16.715], [9.13, 8.247, 6.074], [6.52, 6.773, 7.916], [8.006, 0.011, 6.006], [3.148, 0.676, 9.561], [5.602, 4.932, 6.095], [1.937, 6.441, 5.853], [0.966, 7.731, 9.885], [5.473, 0.71, 6.743], [6.486, 6.132, 12.286], [7.048, 4.171, 8.148], [7.635, 5.088, 12.828], [9.766, 10.467, 7.859], [8.832, 0.488, 10.335], [5.544, 8.044, 9.992], [4.189, 1.399, 10.594], [4.911, 2.78, 10.979], [6.433, 2.862, 10.417], [9.659, 6.415, 11.615], [3.003, 5.303, 5.315], [2.064, 6.485, 7.478], [9.021, 0.103, 11.896], [5.464, 6.433, 13.485], [4.147, 3.868, 10.104], [3.4, 7.782, 11.628], [3.913, 1.186, 6.587], [8.695, 7.74, 11.291], [7.037, 4.26, 9.848], [5.079, 9.649, 12.05], [4.629, 9.15, 15.101], [9.46, 9.825, 6.369], [6.26, 5.481, 10.736], [7.665, 1.368, 8.201], [1.809, 9.397, 6.11], [8.206, 7.81, 9.748], [6.841, 5.403, 7.092], [6.835, 9.361, 8.119], [6.275, 3.712, 14.936], [0.97, 2.454, 9.895], [6.793, 7.977, 8.975], [0.389, 10.054, 5.585], [3.007, 0.001, 5.878], [5.088, 2.866, 14.145], [3.948, 2.685, 5.869], [3.007, 4.392, 9.124], [1.074, 7.456, 8.314], [0.328, 6.162, 5.548], [9.141, 1.09, 8.875], [9.542, 6.713, 6.426], [1.629, 5.284, 12.714], [3.537, 4.511, 7.642], [1.612, 0.963, 9.989], [5.352, 1.3, 14.273], [1.775, 3.408, 8.902], [3.166, 1.264, 8.033], [1.465, 8.93, 7.673], [9.852, 4.0, 12.812], [3.551, 9.635, 9.755], [2.218, 7.992, 5.348], [10.202, 0.987, 12.525], [7.188, 1.68, 17.646], [8.254, 5.712, 6.313], [1.189, 3.101, 11.341], [6.946, 0.243, 7.249], [0.974, 3.801, 12.774], [9.874, 8.715, 22.248], [2.87, 2.218, 20.679], [8.119, 4.622, 22.674], [8.122, 0.808, 21.159], [9.868, 2.22, 20.676], [4.621, 0.808, 21.162], [1.834, 6.705, 11.326], [8.388, 6.253, 18.994], [2.87, 7.466, 20.662], [1.122, 9.86, 22.68], [1.654, 5.571, 16.753], [8.125, 9.864, 22.68], [9.872, 4.938, 20.86], [6.372, 8.716, 22.252], [6.37, 10.192, 20.87], [1.123, 6.053, 21.142], [1.119, 2.434, 17.07], [7.665, 8.754, 18.712], [4.618, 9.863, 22.685], [1.104, 6.294, 19.012], [9.877, 7.466, 20.66], [2.872, 3.471, 22.26], [6.371, 3.474, 22.256], [8.119, 2.178, 22.632], [5.163, 4.345, 16.695], [9.87, 3.472, 22.258], [9.873, 10.192, 20.864], [10.246, 4.534, 15.773], [1.871, 3.76, 15.879], [9.94, 1.899, 18.347], [4.623, 2.176, 22.636], [8.036, 1.243, 19.005], [5.502, 7.341, 15.4], [1.122, 0.807, 21.158], [10.237, 5.509, 17.611], [7.152, 8.668, 14.847], [1.122, 7.417, 22.618], [9.512, 8.38, 18.76], [1.122, 4.616, 22.676], [6.564, 7.031, 18.523], [3.408, 3.709, 17.631], [5.547, 8.226, 17.302], [6.372, 4.939, 20.854], [8.124, 7.424, 22.614], [6.367, 2.218, 20.675], [2.873, 4.936, 20.862], [2.917, 6.639, 18.01], [8.122, 6.056, 21.14], [4.063, 6.144, 16.247], [4.623, 4.62, 22.676], [9.791, 7.41, 17.098], [2.871, 8.714, 22.25], [3.204, 0.85, 16.695], [6.017, 10.041, 13.71], [1.117, 2.173, 22.633], [4.688, 6.127, 18.95], [1.155, 1.007, 19.107], [4.873, 3.171, 12.555], [6.374, 7.469, 20.662], [9.496, 9.004, 11.847], [9.734, 3.813, 18.449], [4.376, 0.65, 18.961], [6.25, 3.005, 17.697], [7.313, 7.535, 12.11], [4.625, 7.423, 22.614], [9.9, 10.105, 17.648], [4.588, 10.037, 17.215], [2.872, 10.191, 20.866], [6.358, 0.449, 16.987], [6.577, 5.914, 16.72], [4.622, 6.055, 21.141], [2.844, 1.884, 18.37], [1.496, 9.512, 16.238], [7.667, 0.184, 12.759], [2.87, 8.565, 17.617], [8.469, 9.558, 16.172], [8.377, 3.871, 15.268], [1.449, 2.986, 14.056], [3.916, 3.489, 15.117], [0.524, 0.182, 14.216]]}, "structure_after_r2SCAN": {"cell_angstrom": [10.5, 10.5, 28.0], "elements": "O O Si O Si O Si O O O O Si O Si O O Si O O O O O O Si O O O O Si O O O Si Si Si O O Si O O Si O Si O O Si Si O O Si O Si Si O Si Si O O O O O O O O O O O Si O O Si Si Hf O O Hf O Hf Hf O O O O O O Hf O Hf O O O O O Hf Hf O Hf Hf O O Hf Hf O O Hf Hf Hf O O Hf O Hf O O O O O O Hf Hf O O O Hf O Hf O O O O O O O O O O O O Hf O O O Hf Hf Hg O O Hg Hg O O Hg", "tags": "11100011000100101010111111001111011110100100110001010000101110011011010122222211221222221121222212211121121121211122221212121121112111112112112111111111", "positions_angstrom": [[8.582, 4.287, 10.336], [2.416, 5.611, 9.879], [8.988, 4.831, 11.797], [10.055, 2.446, 9.111], [4.059, 4.326, 6.161], [10.076, 6.903, 7.953], [4.382, 8.732, 10.803], [8.553, 1.538, 16.408], [9.13, 8.247, 6.074], [6.52, 6.773, 7.916], [8.006, 0.011, 6.006], [3.126, 0.605, 9.518], [5.602, 4.932, 6.095], [1.937, 6.441, 5.853], [0.965, 7.761, 9.882], [5.473, 0.71, 6.743], [6.515, 6.003, 12.145], [7.048, 4.171, 8.148], [7.67, 4.983, 12.726], [9.766, 10.467, 7.859], [8.961, 0.504, 10.404], [5.536, 7.97, 9.973], [4.185, 1.316, 10.528], [4.896, 2.698, 10.892], [6.425, 2.786, 10.359], [9.682, 6.321, 11.527], [3.003, 5.303, 5.315], [2.064, 6.485, 7.478], [9.112, -0.024, 11.941], [5.401, 6.189, 13.268], [4.11, 3.827, 10.096], [3.392, 7.72, 11.581], [3.913, 1.186, 6.587], [8.724, 7.659, 11.239], [7.049, 4.172, 9.793], [5.095, 9.588, 11.954], [4.639, 8.783, 14.887], [9.46, 9.825, 6.369], [6.279, 5.402, 10.624], [7.665, 1.368, 8.201], [1.809, 9.397, 6.11], [8.222, 7.822, 9.719], [6.841, 5.403, 7.092], [6.835, 9.361, 8.119], [6.284, 3.476, 14.793], [1.002, 2.412, 9.799], [6.793, 7.977, 8.975], [0.389, 10.054, 5.585], [3.007, 0.001, 5.878], [5.124, 2.605, 14.012], [3.948, 2.685, 5.869], [2.972, 4.341, 9.098], [1.074, 7.456, 8.314], [0.328, 6.162, 5.548], [9.141, 1.09, 8.875], [9.542, 6.713, 6.426], [1.611, 5.295, 12.722], [3.537, 4.511, 7.642], [1.596, 0.908, 9.959], [5.366, 1.042, 14.14], [1.786, 3.329, 8.767], [3.166, 1.264, 8.033], [1.465, 8.93, 7.673], [9.899, 3.873, 12.679], [3.525, 9.559, 9.69], [2.218, 7.992, 5.348], [10.292, 0.772, 12.727], [7.203, 1.213, 17.305], [8.254, 5.712, 6.313], [1.277, 3.12, 11.206], [6.946, 0.243, 7.249], [1.034, 3.798, 12.627], [9.91, 8.141, 21.92], [2.906, 1.644, 20.352], [8.155, 4.048, 22.347], [8.159, 0.233, 20.832], [9.904, 1.646, 20.349], [4.657, 0.233, 20.835], [1.795, 6.691, 11.29], [8.472, 5.817, 18.621], [2.906, 6.891, 20.335], [1.158, 9.285, 22.352], [1.676, 5.25, 16.475], [8.161, 9.29, 22.353], [9.908, 4.364, 20.532], [6.409, 8.142, 21.924], [6.407, 9.618, 20.543], [1.16, 5.479, 20.815], [1.004, 1.856, 16.515], [7.725, 8.324, 18.424], [4.655, 9.289, 22.358], [1.132, 5.817, 18.729], [9.913, 6.892, 20.332], [2.908, 2.897, 21.933], [6.407, 2.9, 21.928], [8.156, 1.604, 22.304], [5.185, 3.997, 16.624], [9.906, 2.898, 21.931], [9.909, 9.618, 20.537], [10.233, 4.222, 15.501], [1.989, 3.48, 15.685], [9.912, 1.492, 18.083], [4.659, 1.602, 22.308], [8.053, 0.737, 18.654], [5.467, 6.93, 15.162], [1.158, 0.232, 20.831], [10.247, 5.135, 17.315], [7.116, 8.212, 14.624], [1.158, 6.843, 22.291], [9.543, 7.914, 18.538], [1.158, 4.042, 22.349], [6.616, 6.608, 18.243], [3.285, 3.236, 17.435], [5.511, 7.792, 17.126], [6.408, 4.365, 20.527], [8.161, 6.849, 22.286], [6.403, 1.644, 20.348], [2.91, 4.362, 20.535], [2.951, 6.229, 17.798], [8.159, 5.482, 20.813], [4.063, 5.72, 16.02], [4.659, 4.046, 22.349], [9.904, 7.08, 16.823], [2.908, 8.14, 21.923], [3.072, 0.287, 16.396], [6.058, 9.793, 13.598], [1.154, 1.599, 22.305], [4.78, 5.491, 18.571], [1.157, 0.531, 18.737], [4.877, 3.026, 12.478], [6.41, 6.895, 20.334], [9.559, 8.886, 11.835], [9.879, 3.386, 18.159], [4.414, 0.217, 18.617], [6.252, 2.53, 17.438], [7.33, 7.419, 12.043], [4.662, 6.848, 22.286], [9.892, 9.69, 17.258], [4.615, 9.566, 16.88], [2.908, 9.616, 20.539], [6.377, 0.001, 16.609], [6.615, 5.544, 16.445], [4.658, 5.481, 20.814], [2.877, 1.386, 18.134], [1.346, 9.354, 16.449], [7.745, 0.004, 12.79], [2.924, 8.128, 17.373], [8.5, 9.022, 15.83], [8.341, 3.669, 15.032], [1.609, 2.898, 13.81], [3.959, 3.135, 15.035], [0.215, 1.043, 14.706]]}, "run_times": ["melt and quench of 2 cells with the learned potential PET-MAD, 64 runs (152 atoms): 1,968 to 5,319 s each on 4 vCPUs (AMD EPYC, Intel Xeon).", "r²SCAN relaxation, 122 runs (152 atoms): 125 to 1,780 s each on 16 vCPUs (AMD EPYC, Intel Xeon).", "HSE06 single point, 4 runs (152 atoms): 335 to 426 s each on 16 vCPUs (AMD EPYC)."]}